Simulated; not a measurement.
{"property": "adsorption energy", "adsorbate": "NO", "adsorbate_name": "nitric oxide", "adsorbate_formula": "NO", "surface": "bare Rh(111)", "series": ["Adsorption of light diatomic gases on bare Rh(111), changing the molecule", "Adsorption of NO on the close-packed faces of bare metals, changing the metal"], "definition": "The energy of the slab with one adsorbate, less those of the relaxed clean slab and the free adsorbate, so that a negative one means binding. It has no zero-point, thermal or spin–orbit term.", "method": "Plane-wave PAW DFT, with a dipole correction and Gaussian smearing of 0.2 eV, extrapolated to none. r²SCAN+rVV10 relaxed the slabs at a cutoff of 570 eV with a shifted 2×2 mesh, and their energies are single points with a Γ-centred 3×3 mesh. rev-vdW-DF2, vdW-DF2 and RPBE each relaxed the lowest structure and its references again, with no search of its own (so a looser form may be lower in it) and with the slab scaled to its own lattice, at 510 eV (570 for vdW-DF2). The free adsorbate is in a box, at Γ with 0.01 eV of smearing. The DFT code's cutoffs are the middle of a smooth edge, and its single points have its search for lower electronic states. The slab's runs have no spin, though r²SCAN+rVV10 would lower the clean one's free energy at this smearing by 0.10 eV by making it magnetic, which is probably an artefact.", "slab": "The slab was cut from the bulk crystal, with 4 atomic layers. The lowest 2 are held at the bulk's places. Its cell has 64 Rh, and one adsorbate on one side, which is 1.01 per nm².", "search": "The learned potential PET-MAD with D3 and another learned potential proposed poses from 208 starts and 24 further moves. DFT took a few steps in 9 trials, and went on to relax 3. The search was for the whole molecule, and didn't look for its reactions, whose products may lie much lower. Starts were put in contact, so a barrier may lie between the gas and a structure here.", "known_errors": "Against 21 measured energies of atoms, CH₃, CO and NO on late transition metals, most at a higher coverage than ours, r²SCAN+rVV10 failed our check. It missed them by 0.55 eV on average (23% of their mean), always binding too strongly, and changes between like cases by 0.14 eV (38%). The other methods' errors in the energies were 20% in rev-vdW-DF2, 8% in vdW-DF2 and 8% in RPBE. For CO and NO alone r²SCAN+rVV10's error was 51%, and it put CO on another site on 4 of 5 metals where it is measured on top. Against the RPA on its own structures, on Cu, Ru, Mo and TiN, r²SCAN+rVV10 bound molecules more strongly by 0.42 eV on average (44%, in 38 cases), and atoms and radicals by 0.45 eV (12%, in 17). rev-vdW-DF2 did so by 21% and 13%. In 70 random cases, two searches that were at least as thorough as this one differed by over 0.05 eV in five (by up to 1.2 eV, or about 50%), and in a sixth only one of them found a minimum with the molecule whole. So a lower structure is missed in a few per cent or more. In 25 cases, 1.3 to 2 times the area moved the energy by 0.02 eV on average (1%), and 0.19 at most. On ten metallic faces two more held layers moved CO's and O's energies by 0.06 eV on average (2%), and by 0.13 at most.", "adsorption_energy_eV": {"r²SCAN+rVV10": -2.69, "rev-vdW-DF2": -2.66, "vdW-DF2": -2.03, "RPBE": -2.04}, "agreement": "The 4 functionals agree on the sign. They span 0.66 eV, or 25% of r²SCAN+rVV10's value.", "log10_of_the_desorption_rate_per_s": {"about": "Only an estimate, which takes the binding energy for the barrier. Its prefactor of 1e15 per second is assumed, and could be off by two or three powers of ten. Each 0.1 eV of error in the energy is about another, and r²SCAN+rVV10 mostly binds too strongly, so the true rate is probably higher, and may lie outside the range. A reaction may come first.", "150 °C": {"r²SCAN+rVV10": -17, "range_over_the_functionals": [-17, -9]}, "300 °C": {"r²SCAN+rVV10": -9, "range_over_the_functionals": [-9, -3]}}, "in_r²SCAN+rVV10": {"geometry": {"about": "A bond here is a distance within 0.4 Å of the sum of two covalent radii, or 0.3 Å with H.", "binding": "Its N is bonded to 3 Rh of the surface, in a hollow with an atom of the next layer beneath it.", "bonds_to_the_surface": {"adsorbate N to surface Rh": {"ang": [2.0, 2.0, 2.01], "bond_index_ICOBI": [0.49, 0.49, 0.49]}}, "height_of_its_lowest_N_over_the_outermost_Rh_ang": 1.31, "its_most_changed_bonds_free_and_adsorbed_ang": {"N–O": [[1.146, 1.201]]}, "largest_move_in_the_slab_but_for_H_ang": {"Rh": 0.1}, "shortest_distance_to_its_periodic_images_ang": 10.71}, "parts_of_the_energy_eV": {"straining_the_slab": 0.17, "straining_the_adsorbate": 0.14, "joining_the_two_in_those_shapes": -3.0}, "rVV10's_term_within_the_whole_eV": -0.18, "bader_charges_e": {"net_on_the_adsorbate's_atoms": -0.51, "at_its_closest_bonds_before_and_after": {"adsorbate N": [0.45, -0.09], "surface Rh": [-0.06, 0.12]}}, "dipole_of_the_free_adsorbate_debye": 0.18, "work_function_clean_and_covered_eV": [5.23, 5.46], "d_band_centre_of_the_clean_site_from_the_fermi_level_eV": {"Rh": -1.91}, "moments_muB": {"free_adsorbate": 1.0, "clean_slab": 0.0, "slab_with_the_adsorbate": 0.0, "of_which_on_the_adsorbate_by_hirshfeld": 0.0}, "vibrations": {"about": "Harmonic and unscaled. The slab is fixed. Modes against the surface are rough, and those under 100 cm⁻¹ aren't listed.", "free_per_cm": [1957], "adsorbed_per_cm": [1528, 423, 421, 350, 161, 159], "change_of_zero_point_energy_on_adsorption_eV": 0.07}, "other_relaxed_structures": [{"binding": "Its N is bonded to 3 Rh of the surface, in a hollow with no atom of the next layer beneath it.", "closest_bonds": ["adsorbate N to surface Rh, 2.01 Å", "adsorbate N to surface Rh, 2.01 Å"], "energy_from_the_same_zero_eV": -2.65}], "structure": {"about": "In Å, from the slab's nearest atom, with z along the outward normal.", "cell_ang": [[10.714, 0.0, 0.0], [-5.357, 9.279, 0.0], [0.0, 0.0, 23.0]], "adsorbate": ["N -1.37 0.79 1.23", "O -1.38 0.80 2.43"], "nearest_atoms_of_the_slab": ["Rh 0.00 0.00 0.00", "Rh -2.75 0.01 0.00", "Rh -1.38 2.38 0.00", "Rh -1.38 -2.34 -0.10", "Rh 1.34 2.36 -0.10", "Rh -4.10 2.37 -0.10", "Rh -1.38 0.79 -2.25", "Rh 1.30 -2.30 -0.09", "Rh 2.64 0.02 -0.09", "Rh -4.06 -2.29 -0.09"]}}, "as_the_other_functionals_relaxed_it": {"rev-vdW-DF2": {"lattice_longer_by_percent": 0.6, "bond_from_its_N_to_Rh_ang": 2.02}, "vdW-DF2": {"lattice_longer_by_percent": 4.3, "bond_from_its_N_to_Rh_ang": 2.08}, "RPBE": {"lattice_longer_by_percent": 1.7, "bond_from_its_N_to_Rh_ang": 2.04}}, "orbital_levels_from_the_vacuum_eV": {"about": "An empty level within 1.2 eV of the vacuum is left out.", "r²SCAN+rVV10": {"free_adsorbate": {"highest_filled": -4.91, "lowest_empty": -3.91}}}, "runs_below": "They are those on the slab with its adsorbate, and any that ran out of memory. The references' had like inputs, and are left out with their warnings. The first steps were stopped after six on purpose, which the DFT code can call a failure.", "run_times": ["relaxations with a learned potential, and not DFT (66 atoms): 18 s on one shared H100.", "search for poses with the learned potential PET-MAD-S 1.6.0 and D3 (66 atoms): 353 s on 16 vCPUs (Intel Xeon).", "r²SCAN+rVV10 first steps from several poses in the DFT code, 3 runs (66 atoms): 116 to 664 s each on 8 vCPUs (AMD EPYC).", "r²SCAN+rVV10 relaxation (66 atoms): 120 s on 8 vCPUs (AMD EPYC).", "r²SCAN+rVV10 forces at displaced structures, for vibrations, in the DFT code (66 atoms): 1,145 s on 8 vCPUs (Intel Xeon).", "r²SCAN+rVV10 single point, 2 runs (66 atoms): 440 to 619 s each on 8 vCPUs (AMD EPYC, Intel Xeon).", "rev-vdW-DF2 relaxation (66 atoms): 164 s on 8 vCPUs (Intel Xeon).", "rev-vdW-DF2 single point (66 atoms): 80 s on 8 vCPUs (AMD EPYC).", "vdW-DF2 relaxation (66 atoms): 109 s on 8 vCPUs (AMD EPYC).", "vdW-DF2 single point (66 atoms): 139 s on 8 vCPUs (Intel Xeon).", "RPBE relaxation (66 atoms): 68 s on 8 vCPUs (AMD EPYC).", "RPBE single point (66 atoms): 68 s on 8 vCPUs (AMD EPYC)."]}